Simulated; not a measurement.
{"formula": "PtRh2Te2", "space_group": "Ibam", "property": "band gap", "method": {"name": "HSE06, without phonons or spin–orbit coupling, but for the values that name the coupling", "program": "dft", "known_error": "In our tests HSE06 closed several narrow gaps, of up to 0.3 eV, and an optical one of 0.75 eV. A zero can also be false where the real crystal has a lower symmetry."}, "notes": ["The calculation keeps the crystal's symmetry, so it could miss a gap that needs orbitals or charges to order, or atoms to pair."], "structure": {"cell": {"a": 6.567, "b": 10.808, "c": 5.299}, "sites": [["Pt", "4a", 0, 0, 0.25], ["Rh", "8j", 0.1292, 0.3893, 0], ["Te", "8j", 0.249, 0.652, 0]], "relaxed_in": "r²SCAN", "starting_structure": "a calculated one from the Alexandria database"}, "values": {"band_gap_eV": 0.0, "band_gap_with_spin_orbit_eV": 0.0}, "ground_state": {"method": "r²SCAN", "program": "dft", "energy_above_hull_meV_per_atom": 67, "band_gap_eV": 0.0, "band_gap_with_spin_orbit_eV": 0.0, "magnetic_order": "none"}, "notes_on_the_results": {"notes": ["When HSE06 is made self-consistent with spin–orbit coupling, there is still no gap."]}, "run_times": {"this_property": ["HSE06 single point with band energies (10 atoms, 75 k-points, bands at 12 k-points): 32 s on 16 vCPUs (AMD EPYC).", "HSE06 single point (10 atoms, 75 k-points): 19 s on 16 vCPUs (AMD EPYC).", "r²SCAN+SOC single point with band energies (10 atoms, 135 k-points, with a search for the band edges over many further k-points): 21 s on 16 vCPUs (AMD EPYC).", "HSE06+SOC single point with band energies (10 atoms, 75 k-points, bands at 4 k-points): 2.0 min on 32 vCPUs (AMD EPYC).", "Together these used 83 vCPU-minutes."]}}